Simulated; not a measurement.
{"formula": "TlBa5I4", "space_group": "I4/m", "property": "Bader charges", "method": {"name": "r²SCAN+rVV10, with Bader's analysis of the density", "program": "our DFT code", "known_error": "In our tests on over 100 crystals, our DFT code's and VASP's mean charges of an element differed by 0.01 e in the median, and by about 0.3 e at most, in perchlorates, where our DFT code's match a calculation with all the electrons."}, "notes": ["A Bader charge is not an oxidation state: in a salt it's usually smaller, and in an alloy it also counts how the atoms share the space.", "Our own script averages the atoms' charges, and gives any maximum of the density on a bond between two like atoms of a non-metal or metalloid to those atoms.", "Electrons between the atoms, as in an electride, count as an atom's unless the density has a maximum there.", "The values leave out spin–orbit coupling."], "values": {"mean_charges_e": {"Tl": -2.2, "Ba": 1.22, "I": -0.97}, "mean_basin_volumes_Å3": {"Tl": 64.4, "Ba": 32.3, "I": 52.5}}, "structure": {"cell": {"a": 11.158, "c": 6.999}, "sites": [["Tl", "2a", 0, 0, 0], ["Ba", "2b", 0, 0, 0.5], ["Ba", "8h", 0.0997, 0.2846, 0], ["I", "8h", 0.1921, 0.593, 0]], "relaxed_in": "r²SCAN+rVV10", "starting_structure": "a calculated one from the Alexandria database"}, "ground_state": {"method": "r²SCAN+rVV10", "program": "our DFT code", "energy_above_hull_meV_per_atom": 0, "magnetic_order": "none"}, "run_times": {"this_property": ["Our DFT code, r²SCAN+rVV10 single point with Bader charges (10 atoms, 256 k-points): 26 s on 16 vCPUs (Intel Xeon)."]}}